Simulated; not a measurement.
{"formula": "Cr3RhN", "space_group": "Pm-3m", "property": "Raman spectrum", "method": {"name": "harmonic modes at Γ, from force constants by displacements in r²SCAN", "program": "The DFT code, with our own scripts for the modes and their symmetries", "known_error": "In our tests on 8 metals, half of 23 measured Raman lines were met within 2.1%, but three were 13 to 15% off."}, "notes": ["The magnetic order has less symmetry than the atoms, and the modes are averaged over its domains, so any splitting that it causes is left out.", "Scattering by magnons is left out.", "The k-points can move a metal's low modes far: in our tests a denser mesh raised one by half in one metal, and made a large imaginary one real in another.", "The remaining notes are on the crystal's structure and ground state.", "A non-collinear magnetic order, of which none was calculated, may be lower.", "r²SCAN can give a metal moments that are too large, or that the real one lacks, and can choose the wrong order.", "r²SCAN puts the magnetic metals Cr, Fe and Co too low in energy beside many of their compounds, so this crystal's energy above the hull may be too high."], "caution": "The crystal's structure or ground state is in some doubt; see the notes after the results.", "values": {"lines_allowed_by_symmetry": 0, "strongest_line_cm-1": null, "strongest_line_percent_of_area": null, "strongest_line_efficiency_1e-9_per_cm_per_sr": 0, "total_efficiency_1e-9_per_cm_per_sr": 0, "lines": [], "optical_modes_by_where_symmetry_allows_them": {"infrared": "3T1u", "neither Raman nor infrared": "T2u"}}, "structure": {"cell": {"a": 3.927}, "sites": [["Cr", "3c", 0, 0.5, 0.5], ["Rh", "1a", 0, 0, 0], ["N", "1b", 0.5, 0.5, 0.5]], "relaxed_in": "r²SCAN", "starting_structure": "a calculated one from the Materials Project"}, "ground_state": {"method": "r²SCAN", "program": "dft", "energy_above_hull_meV_per_atom": 69, "magnetic_order": "antiferromagnetic"}, "notes_on_the_results": {"notes": ["There is no first-order Raman line. Weaker scattering by pairs of phonons isn't calculated.", "A separate calculation of its harmonic spectrum, by frozen waves, found no imaginary mode at its own wavevectors.", "The remaining notes are on the crystal's structure and ground state.", "In its magnetic order, a distortion strains the crystal by up to 2.6%, which is averaged out in the structure that is given."]}, "run_times": {"this_property": ["r²SCAN finite-difference Γ-point phonons with their ground state (10 atoms, 9×9×9 k-mesh, spin-polarised): 6.8 min on 16 vCPUs (AMD EPYC)."]}}